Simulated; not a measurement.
{"step": "CH3CH2CHC* → CH3CHCHC* + H*", "face": "tetragonal WSi₂(112)", "about": "Part of a network of reactions for the thermal atomic layer deposition of WSi2 on itself. The slab was cut from the crystal at rev-vdW-DF2's lattice (a = 3.226, c = 7.858 Å), and is 8.4 Å thick, with its lowest 57% of atoms held and Si outermost. In rev-vdW-DF2 it had the lowest surface energy of 19 endings of 9 low-index faces that aren't polar, each in its smallest cell, at chemical potentials midway between those of the film's equilibria with its two neighbouring solids. In rev-vdW-DF2's tests of this slab with Cl, CO and an adatom, a finer k-mesh than the energies' moved an energy of adsorption by up to 0.005 eV (0.3%), a wider cell (where the site was the same) by 0.04 eV (2.4%), and more held layers by 0.09 eV (5.5%), where the percentages are of those energies' mean size. Its outer atoms shift off their symmetric places, in patterns that lie within 0.02 eV a cell of one another. The film is taken to be this form of the crystal, though it may grow in another, or be amorphous.", "method": "Plane-wave PAW DFT in our DFT code. rev-vdW-DF2 made the structures and vibrations, from starts that learned potentials proposed, and r²SCAN+rVV10, optB88-vdW and RPBE are single points on those structures. optB88-vdW is close kin to rev-vdW-DF2, so their agreement shows little, and RPBE has no dispersion, so it binds large fragments too weakly. A star marks what is adsorbed. Each fragment is alone in its cell on a clean face, where a film that grows is crowded and rough. Energies are electronic, with no zero-point energy unless they say so. The slab is W24Si60, with its lowest 48 atoms held, in a cell of 1.24 nm² by 27.5 Å, with a dipole correction. Its k-mesh is 2×2 shifted for structures and 3×3 for energies, which are extrapolated from a Gaussian smearing of 0.2 eV. Each energy had a search for lower electronic states. rev-vdW-DF2's also tested for a magnet, and the other methods have spin only where it found one. Wavenumbers are with the slab held still, so by the reduced mass the stretch of a bond to one of its atoms is too low, by up to about half where that atom is much the lighter. Reactants and products are each at their lowest found, and apart, from runs that aren't among those timed here. Atoms count as bonded within 1.22 times the sum of their covalent radii plus 0.1 Å, and hollows of different stacking aren't told apart.", "search": "The learned potential PET-MAD began 18 scans and 40 guesses with the bonds half made, and refined the lowest, which it also tried at 24 other places. Another learned potential climbed from 32 copies of the lowest tops. DFT tried 3 of the lowest paths, and a lower one may exist. Moves between sites and conformers are taken to be faster than the step. One calculator jumped between all these structures, which is the likely cause of any warning on its trajectory's energy.", "known_errors": ["Against 15 barriers of small molecules on Ru, Rh, Ir and NiAl, derived from measurements (three are those of functionals that match molecular beams, one of them RPBE), the mean absolute error was 0.41 eV (46% of the mean size) in rev-vdW-DF2, 0.50 (55%) in r²SCAN+rVV10, 0.35 (39%) in optB88-vdW and 0.16 (18%) in RPBE. On average rev-vdW-DF2 put the 7 from the gas 0.56 eV (77%) too low, the 5 splittings on the surface 0.29 eV (31%) too low and the 3 recombinations 0.28 eV (22%) too high. In rev-vdW-DF2, 29 differences between them of over 0.2 eV (0.87 on average) were 58% off, and 86% had the right sign. So rev-vdW-DF2 missed our pass mark (0.2 eV and 25%, with differences under 50% off and 85% right in sign). RPBE met it. Trends between faces are barely tested. No measured case had a halogen, a precursor or a large ligand, or was on Mo or a silicide.", "A random 162 steps were searched again on PET-MAD alone, about three times as hard and from another seed. In rev-vdW-DF2 its top was over 0.1 eV lower (about 14% of a typical barrier) in 24, and that much higher in 11. Only 10 of the lower ones were converged saddles that lead to the products, and those were at most 0.5 eV lower.", "As a test of the program alone, VASP made r²SCAN+rVV10 single points on the same structures for 1099 steps of smaller fragments without spin. Its barriers differed from our DFT code's by a mean 0.004 eV (0.6% of their mean size), and by at most 0.03."], "outcome": "The top is a saddle that was converged on DFT's forces, with a negative curvature along its mode. DFT relaxations from its two sides gave the structures before and after it. Those could stop at 0.05 eV/Å, so either may be a shelf and no true minimum.", "top_above_the_reactants_eV": {"rev-vdW-DF2": 0.52, "r²SCAN+rVV10": 0.56, "optB88-vdW": 0.51, "RPBE": 0.37, "range": "0.19 eV, 39% of their mean size (0.05 eV without RPBE)"}, "reaction_energy_eV": {"rev-vdW-DF2": -0.65, "r²SCAN+rVV10": -0.79, "optB88-vdW": -0.64, "RPBE": -0.69, "range": "0.15 eV, 22% of their mean size (0.15 eV without RPBE)", "signs": "agree"}, "rates": {"about": "By transition-state theory, at kT/h over the highest in free energy of the top and the two sides, with no tunnelling, diffusion or count of equivalent paths. Where two fragments meet, a constant is per site, and is to be multiplied by both coverages. The adsorbate's atoms vibrate harmonically on a rigid slab, with imaginary modes and those under 50 cm⁻¹ raised to that, which understates the entropy of what is loosely bound.", "°C": [200, 300, 400], "forward": {"rev-vdW-DF2_zero_point_change_to_the_top_eV": -0.17, "rev-vdW-DF2_prefactor_over_the_top_at_300_°C_per_s": "6.9e+12", "log10_rate_constant_per_s": {"rev-vdW-DF2": [9.0, 9.8, 10.3], "r²SCAN+rVV10": [8.7, 9.5, 10.0], "optB88-vdW": [9.2, 9.9, 10.4], "RPBE": [10.6, 11.1, 11.4], "range": [1.9, 1.6, 1.4], "range_without_RPBE": [0.5, 0.4, 0.4]}}, "backward": {"rev-vdW-DF2_zero_point_change_to_the_top_eV": -0.06, "rev-vdW-DF2_prefactor_over_the_top_at_300_°C_per_s": "2.4e+13", "log10_rate_constant_per_s": {"rev-vdW-DF2": [1.5, 3.6, 5.1], "r²SCAN+rVV10": [-0.4, 2.1, 3.8], "optB88-vdW": [1.7, 3.8, 5.3], "RPBE": [2.6, 4.6, 5.9], "range": [3.0, 2.5, 2.1], "range_without_RPBE": [2.1, 1.7, 1.5]}}}, "in_rev-vdW-DF2": {"apart": {"CH3CH2CHC*": "C to 2 Si and 1 W; C to 1 W", "CH3CHCHC*": "C to 2 Si and 1 W; C to 1 W; C to 1 Si", "H*": "H to 1 Si"}, "along_the_path": {"before": {"eV_against_the_top_on_the_structures_mesh": -0.47, "parting_C4–H5_Å": 1.1, "bonded": "C to 2 Si and 1 W; C to 1 W"}, "top": {"eV_against_the_top_on_the_structures_mesh": 0.0, "parting_C4–H5_Å": 1.45, "bonded": "C to 2 Si and 1 W; H to 1 Si"}, "after": {"eV_against_the_top_on_the_structures_mesh": -0.58, "parting_C4–H5_Å": 3.12, "bonded": "C to 2 Si and 1 W; H to 1 Si"}}, "at_the_top": {"bonds_to_the_slab_Å": {"C1–Si(s)": [1.86, 1.87], "C1–W(s)": [2.4], "H5–Si(s)": [1.71]}, "own_bonds_Å": {"C1–C2": 1.42, "C2–C4": 1.4, "C4–C7": 1.51}, "bader_charge_e": -1.72, "bader_charges_e": {"C1": -1.57, "C2": 0.01, "C4": -0.04, "C7": 0.04}, "work_function_eV": {"clean": 4.63, "with_it": 4.28}, "d_band_centre_of_the_bonded_atoms_when_clean_eV": -0.31, "largest_move_of_a_slab_atom_Å": 0.42, "wavenumbers_cm-1": "906i 63 129 173 229 257 271 307 376 533 707 783 845 911 1001 1084 1146 1180 1205 1271 1290 1364 1435 1440 1502 2936 2974 2985 2995 3015", "structure_Å": "C1 0.00 0.00 0.67; C2 -0.51 -0.36 1.95; H3 -0.81 0.47 2.61; C4 -0.89 -1.64 2.35; H5 -2.15 -1.77 1.64; H6 -0.42 -2.48 1.82; C7 -1.28 -1.93 3.78; H8 -0.39 -2.15 4.39; H9 -1.80 -1.07 4.24; H10 -1.95 -2.80 3.85; W(s) -1.47 -0.09 -1.24; Si(s) 1.05 -1.03 -0.48; Si(s) 0.08 1.76 0.05; Si(s) -2.89 -1.76 0.09"}}, "run_times": ["a search for a fragment's poses with the learned potential PET-MAD (94 atoms): 763 s on 16 vCPUs (AMD EPYC).", "a search for a step's saddles with the learned potential PET-MAD (94 atoms): 1,642 s on 16 vCPUs (Intel Xeon).", "rev-vdW-DF2 search for a saddle and its ends in our DFT code, with the learned potential PET-MAD choosing the steps, 2 runs (94 atoms): 613 to 1,397 s each on 16 vCPUs (AMD EPYC, Intel Xeon).", "rev-vdW-DF2 relaxation of a slab in our DFT code (84 atoms): 26 s on 16 vCPUs (AMD EPYC).", "rev-vdW-DF2 single point on a slab in our DFT code, with a search for lower electronic states, 3 runs (84 to 94 atoms): 15 to 679 s each on 16 vCPUs (AMD EPYC, Intel Xeon).", "r²SCAN+rVV10 single point on a slab in our DFT code, with a search for lower electronic states, 2 runs (84 to 94 atoms): 90 to 177 s each on 16 vCPUs (AMD EPYC).", "optB88-vdW single point on a slab in our DFT code, with a search for lower electronic states, 2 runs (84 to 94 atoms): 30 to 44 s each on 16 vCPUs (AMD EPYC).", "RPBE single point on a slab in our DFT code, with a search for lower electronic states, 2 runs (84 to 94 atoms): 39 to 51 s each on 16 vCPUs (AMD EPYC, Intel Xeon).", "searches for saddles and their ends with a learned potential, and not DFT (94 atoms): 17 s on one shared H100.", "rev-vdW-DF2 force constants of an adsorbate by finite differences in our DFT code, 2 runs (94 atoms): 519 to 550 s each on 16 vCPUs (AMD EPYC, Intel Xeon)."]}